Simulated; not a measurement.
{"material": "amorphous Ga₀.₉Nb₀.₁O₁.₆ on GaN", "family": "amorphous insulators on GaN and silicon carbide", "design": {"channel": "GaN", "host": "Ga", "guest": "Nb", "share": 0.1, "nitrogen": 0}, "what": "one cell of amorphous Ga₀.₉Nb₀.₁O₁.₆", "formula": "Ga41Nb5O74", "method": "Quenched from the melt with the learned potential PET-MAD, which also gave the vibrations, and relaxed with its cell in r²SCAN (our DFT code). The gap with vibrations is from one snapshot, so its difference from the gap at rest is noisy. A gap is at Γ. It passes over one filled level for every 20 anions, and up to as many empty ones that are spread over fewer than ten atoms. The optical permittivity is from r²SCAN in VASP.", "check_against_measurements": {"summary": "Barriers for holes were compared with 18 photoemission values from three groups, mostly of simple oxides on GaN. A change of insulator within one group's values was 0.63 eV off, against 1.03 eV for predicting no change, but among the metal oxides alone it was hardly better than predicting no change. Barriers for electrons failed the same check (1.6 eV off, no better than no change), and oxynitrides, the interface's own dipole and the other properties are unchecked.", "properties": {"barrier for holes": {"bar": "missed, with an error in a change of 0.63 eV, where 0.5 was allowed and predicting no change gives 1.03", "least_change_taken_as_resolved": "0.65 eV"}}, "failed": {"barrier for electrons": "an error in a change of 1.63 eV, against a bar of 0.50 and 1.60 for predicting no change"}}, "known_limit": "Against 12 measured cases on GaN and SiC, ten of this method's conduction edges were within about 0.8 eV, as often high as low. MgO's was about 3 eV too low, and that of an oxide of Al and Ti 1.5 eV too high. So a change in the barrier for electrons between insulators was no better than predicting none.", "caveats": ["By our own rule, a cell is partly crystallised if its cations' strongest Bragg peak is over half a perfect crystal's. Glassy ones have 0.15 to 0.4 of it, and some lie between.", "The hybrid's gaps of these glasses can miss those of real films by about 2 eV either way. Silica's is 9.9 eV against a measured 8.9 (Afanas'ev and Stesmans, 2000), and MgO's barriers on GaN are 2.3 eV for holes and 0.1 for electrons, against a measured 1.2 and 2.8 (Supardan and colleagues, 2019)."], "quench_ps": 14.7, "partly_crystallised": false, "density_g_cm3": 4.717, "optical_permittivity_zz": 3.327, "gap_ev": {"r2scan": 3.129, "hse06": 4.271, "dielectric_dependent_pbe0": 5.517, "dielectric_dependent_pbe0_with_vibrations": 5.292}, "cations": {"Ga": {"anions_around": 4.537, "median_bond_angstrom": 1.885}, "Nb": {"anions_around": 5.2, "median_bond_angstrom": 1.904}}, "largest_force_left_ev_angstrom": 0.046, "structure_from_learned_potential": {"lattice_angstrom": [[11.67, 0.0, 0.0], [0.0, 11.67, 0.0], [0.0, 0.0, 11.67]], "sites_fractional": [["O", 0.81, 0.6301, 0.6131], ["O", 0.9509, 0.5595, 0.9924], ["O", 0.723, 0.5241, 0.0752], ["O", 0.4986, 0.8889, 0.0916], ["Ga", 0.7519, 0.0942, 0.3422], ["O", 0.1753, 0.591, 0.9511], ["Ga", 0.4943, 0.0318, 0.4202], ["O", 0.2283, 0.2252, 0.3045], ["Ga", 0.1888, 0.9755, 0.3919], ["O", 0.1605, 0.091, 0.5003], ["O", 0.1792, 0.4072, 0.4464], ["O", 0.0303, 0.8196, 0.9411], ["Ga", 0.5882, 0.4608, 0.3583], ["O", 0.5781, 0.005, 0.561], ["Ga", 0.8476, 0.615, 0.4039], ["O", 0.2206, 0.9095, 0.7902], ["Ga", 0.041, 0.1427, 0.9481], ["Ga", 0.1608, 0.9118, 0.9395], ["Ga", 0.4428, 0.301, 0.4656], ["Ga", 0.6401, 0.8691, 0.584], ["Nb", 0.504, 0.2136, 0.056], ["O", 0.6888, 0.5979, 0.4219], ["Ga", 0.9736, 0.2887, 0.1996], ["Ga", 0.0477, 0.4502, 0.3737], ["O", 0.3518, 0.6844, 0.1511], ["Ga", 0.6512, 0.1492, 0.5778], ["Ga", 0.5903, 0.7181, 0.3335], ["O", 0.0406, 0.4368, 0.2153], ["Ga", 0.6295, 0.4006, 0.6392], ["O", 0.0894, 0.6779, 0.1825], ["O", 0.5523, 0.4122, 0.5033], ["Ga", 0.6492, 0.1825, 0.8188], ["O", 0.2802, 0.4769, 0.1872], ["O", 0.0759, 0.2559, 0.6156], ["O", 0.6192, 0.0077, 0.3163], ["O", 0.9922, 0.2848, 0.8819], ["Ga", 0.7187, 0.3923, 0.1552], ["Ga", 0.353, 0.7926, 0.4192], ["O", 0.2503, 0.8244, 0.0378], ["O", 0.1033, 0.6084, 0.4191], ["O", 0.5806, 0.3455, 0.0922], ["O", 0.5647, 0.7596, 0.4918], ["Ga", 0.8564, 0.3432, 0.9336], ["Ga", 0.9223, 0.8963, 0.4832], ["O", 0.1047, 0.0326, 0.2632], ["O", 0.7379, 0.0968, 0.7174], ["O", 0.2069, 0.375, 0.8103], ["O", 0.3471, 0.6229, 0.4092], ["O", 0.5163, 0.1746, 0.9019], ["O", 0.9461, 0.009, 0.6], ["O", 0.9102, 0.7577, 0.3758], ["Ga", 0.0294, 0.6648, 0.8896], ["Nb", 0.2501, 0.5233, 0.8063], ["O", 0.7833, 0.3888, 0.6034], ["O", 0.8376, 0.8921, 0.8215], ["O", 0.3996, 0.5174, 0.853], ["O", 0.7989, 0.8525, 0.5772], ["O", 0.5387, 0.1786, 0.4521], ["O", 0.2745, 0.5565, 0.6468], ["Nb", 0.2629, 0.7775, 0.7151], ["Ga", 0.8066, 0.768, 0.7207], ["Ga", 0.2141, 0.6661, 0.0828], ["Nb", 0.7709, 0.6078, 0.9537], ["O", 0.6427, 0.7635, 0.702], ["Ga", 0.9837, 0.5631, 0.1449], ["O", 0.0704, 0.2099, 0.1063], ["Ga", 0.198, 0.1215, 0.1609], ["O", 0.7898, 0.4551, 0.8444], ["O", 0.7168, 0.3783, 0.3121], ["O", 0.3509, 0.231, 0.1098], ["O", 0.0253, 0.0821, 0.7873], ["O", 0.3551, 0.9664, 0.4283], ["O", 0.7352, 0.9548, 0.0513], ["O", 0.5371, 0.5792, 0.268], ["O", 0.3165, 0.0119, 0.1806], ["O", 0.8147, 0.7418, 0.0349], ["Ga", 0.8817, 0.8882, 0.9871], ["Ga", 0.5105, 0.6237, 0.8034], ["Ga", 0.2327, 0.5518, 0.4957], ["Ga", 0.0704, 0.0993, 0.6304], ["O", 0.9152, 0.0535, 0.9874], ["O", 0.8602, 0.606, 0.236], ["O", 0.0763, 0.8705, 0.4462], ["Ga", 0.9537, 0.0097, 0.2371], ["Ga", 0.6292, 0.933, 0.1662], ["O", 0.2817, 0.793, 0.5605], ["Ga", 0.6503, 0.644, 0.5781], ["O", 0.629, 0.6477, 0.8984], ["Ga", 0.0899, 0.7453, 0.3401], ["O", 0.2336, 0.8252, 0.3083], ["O", 0.5934, 0.2572, 0.688], ["O", 0.012, 0.4823, 0.7242], ["Ga", 0.8792, 0.0218, 0.7447], ["Ga", 0.7765, 0.1071, 0.0539], ["O", 0.9111, 0.4807, 0.4479], ["Ga", 0.3784, 0.5722, 0.2587], ["O", 0.6896, 0.7987, 0.2412], ["O", 0.8388, 0.1295, 0.2055], ["Nb", 0.3618, 0.8621, 0.1626], ["O", 0.3277, 0.2678, 0.5549], ["O", 0.7488, 0.2189, 0.9364], ["O", 0.6074, 0.1156, 0.1226], ["O", 0.5816, 0.544, 0.6822], ["Ga", 0.8624, 0.5034, 0.697], ["O", 0.9596, 0.2878, 0.3583], ["O", 0.1672, 0.0571, 0.9955], ["O", 0.4005, 0.7343, 0.7788], ["Ga", 0.8388, 0.7624, 0.2053], ["O", 0.8666, 0.9888, 0.3683], ["Ga", 0.3137, 0.3343, 0.232], ["Ga", 0.0645, 0.3386, 0.7467], ["O", 0.9327, 0.8793, 0.1551], ["O", 0.8546, 0.3344, 0.0959], ["O", 0.141, 0.6811, 0.7659], ["Ga", 0.8292, 0.3386, 0.4429], ["O", 0.4451, 0.3692, 0.3204], ["O", 0.8799, 0.6637, 0.8181], ["O", 0.4601, 0.8107, 0.3003], ["O", 0.7629, 0.1903, 0.4682], ["Ga", 0.1971, 0.247, 0.4743]]}, "structure_after_r2scan": {"lattice_angstrom": [[11.639, -0.1, 0.101], [-0.1, 12.051, -0.129], [0.101, -0.129, 11.315]], "sites_fractional": [["O", 0.8105, 0.6302, 0.6029], ["O", 0.9496, 0.5673, 0.9916], ["O", 0.7243, 0.5244, 0.083], ["O", 0.5028, 0.8901, 0.0898], ["Ga", 0.7545, 0.0932, 0.3408], ["O", 0.1715, 0.5964, 0.951], ["Ga", 0.4975, 0.0249, 0.4245], ["O", 0.2217, 0.2301, 0.3054], ["Ga", 0.1928, 0.9743, 0.3908], ["O", 0.169, 0.0912, 0.4995], ["O", 0.1776, 0.4129, 0.4499], ["O", 0.0281, 0.8215, 0.9402], ["Ga", 0.58, 0.4565, 0.3572], ["O", 0.5854, 0.9985, 0.563], ["Ga", 0.8459, 0.617, 0.4158], ["O", 0.2224, 0.904, 0.7879], ["Ga", 0.0405, 0.1435, 0.9468], ["Ga", 0.1572, 0.9153, 0.9386], ["Ga", 0.444, 0.2914, 0.4686], ["Ga", 0.6386, 0.8638, 0.5867], ["Nb", 0.5069, 0.2144, 0.0613], ["O", 0.6826, 0.5947, 0.4202], ["Ga", 0.9774, 0.2948, 0.1956], ["Ga", 0.0473, 0.4533, 0.376], ["O", 0.3501, 0.6874, 0.14], ["Ga", 0.6536, 0.1454, 0.5802], ["Ga", 0.5889, 0.7072, 0.3322], ["O", 0.0439, 0.4405, 0.2117], ["Ga", 0.6273, 0.3998, 0.6443], ["O", 0.0856, 0.6826, 0.1844], ["O", 0.5479, 0.4063, 0.5073], ["Ga", 0.6504, 0.1811, 0.8222], ["O", 0.2863, 0.4695, 0.1857], ["O", 0.0729, 0.2528, 0.6084], ["O", 0.6222, 0.0048, 0.3148], ["O", 0.9918, 0.2827, 0.8756], ["Ga", 0.7172, 0.3906, 0.1519], ["Ga", 0.3551, 0.7906, 0.4154], ["O", 0.2483, 0.8311, 0.0355], ["O", 0.1025, 0.6116, 0.422], ["O", 0.5791, 0.3496, 0.0821], ["O", 0.5611, 0.7552, 0.4943], ["Ga", 0.8565, 0.3424, 0.9284], ["Ga", 0.9202, 0.8979, 0.4822], ["O", 0.1088, 0.0327, 0.2611], ["O", 0.7393, 0.0942, 0.7205], ["O", 0.2051, 0.384, 0.8032], ["O", 0.3456, 0.6268, 0.4011], ["O", 0.5161, 0.1646, 0.9056], ["O", 0.9427, 0.0117, 0.5982], ["O", 0.9107, 0.7578, 0.3813], ["Ga", 0.0255, 0.6705, 0.8877], ["Nb", 0.2497, 0.5281, 0.8066], ["O", 0.7808, 0.3931, 0.6024], ["O", 0.8384, 0.8904, 0.8218], ["O", 0.3969, 0.5218, 0.8588], ["O", 0.7977, 0.8499, 0.5787], ["O", 0.5339, 0.169, 0.463], ["O", 0.2803, 0.5677, 0.6456], ["Nb", 0.2641, 0.7729, 0.7158], ["Ga", 0.8062, 0.7675, 0.7214], ["Ga", 0.208, 0.6829, 0.0786], ["Nb", 0.7701, 0.6067, 0.9593], ["O", 0.6424, 0.7589, 0.7061], ["Ga", 0.985, 0.5629, 0.1473], ["O", 0.0725, 0.2106, 0.1037], ["Ga", 0.2029, 0.1227, 0.1589], ["O", 0.7916, 0.4561, 0.8461], ["O", 0.7126, 0.3787, 0.313], ["O", 0.3488, 0.2238, 0.1127], ["O", 0.0307, 0.08, 0.7862], ["O", 0.3584, 0.9594, 0.428], ["O", 0.7343, 0.9562, 0.0558], ["O", 0.5335, 0.5717, 0.2638], ["O", 0.3198, 0.0099, 0.1809], ["O", 0.8131, 0.7428, 0.0368], ["Ga", 0.8783, 0.8885, 0.9901], ["Ga", 0.5088, 0.6254, 0.8094], ["Ga", 0.2334, 0.5553, 0.4923], ["Ga", 0.0698, 0.0998, 0.6258], ["O", 0.9109, 0.0537, 0.9797], ["O", 0.8624, 0.6086, 0.2406], ["O", 0.0763, 0.8743, 0.4463], ["Ga", 0.957, 0.0124, 0.2357], ["Ga", 0.6337, 0.9155, 0.1731], ["O", 0.2791, 0.7914, 0.5579], ["Ga", 0.6456, 0.6418, 0.5798], ["O", 0.6281, 0.6444, 0.9063], ["Ga", 0.0899, 0.7456, 0.3463], ["O", 0.2358, 0.825, 0.3052], ["O", 0.6002, 0.2571, 0.6922], ["O", 0.0117, 0.4799, 0.7143], ["Ga", 0.8796, 0.0213, 0.751], ["Ga", 0.7735, 0.1064, 0.0563], ["O", 0.9074, 0.4833, 0.4451], ["Ga", 0.3762, 0.5772, 0.2443], ["O", 0.6937, 0.7912, 0.2472], ["O", 0.8469, 0.1297, 0.2057], ["Nb", 0.3628, 0.8647, 0.1609], ["O", 0.3221, 0.2738, 0.5582], ["O", 0.7513, 0.2193, 0.9388], ["O", 0.6167, 0.132, 0.1302], ["O", 0.5826, 0.5423, 0.6871], ["Ga", 0.863, 0.5082, 0.6928], ["O", 0.9594, 0.2951, 0.3582], ["O", 0.165, 0.0569, 0.9953], ["O", 0.3996, 0.7312, 0.7841], ["Ga", 0.8464, 0.7605, 0.2112], ["O", 0.8641, 0.9878, 0.3678], ["Ga", 0.3151, 0.3338, 0.2342], ["Ga", 0.064, 0.3426, 0.7398], ["O", 0.9319, 0.8817, 0.1556], ["O", 0.8574, 0.34, 0.0953], ["O", 0.1374, 0.6812, 0.7627], ["Ga", 0.8245, 0.3429, 0.4399], ["O", 0.4525, 0.3512, 0.317], ["O", 0.8771, 0.6614, 0.812], ["O", 0.4654, 0.8047, 0.295], ["O", 0.7615, 0.1934, 0.466], ["Ga", 0.1921, 0.2512, 0.4754]]}, "run_times": ["r²SCAN and HSE06 on the channel's crystal in our DFT code (4 atoms): 11 s on 16 vCPUs (Intel Xeon).", "melt, quench and vibrations of the glass with PET-MAD, 6 runs (120 atoms): 2,551 to 3,313 s each on 4 vCPUs (AMD EPYC).", "r²SCAN relaxation of the glass in our DFT code, 6 runs (120 atoms): 232 to 789 s each on 16 vCPUs (AMD EPYC, Intel Xeon).", "levels of the glass in our DFT code, once with HSE06 and twice with dielectric-dependent PBE0, 6 runs (120 atoms): 422 to 808 s each on 16 vCPUs (AMD EPYC, Intel Xeon).", "melt and quench of the insulator on the channel with PET-MAD, 10 runs (302 atoms): 739 to 1,854 s each on 16 vCPUs (AMD EPYC, Intel Xeon).", "r²SCAN relaxation of the stack in our DFT code, 10 runs (392 atoms): 300 to 1,055 s each on 16 vCPUs (AMD EPYC, Intel Xeon)."]}